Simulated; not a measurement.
{"formula": "Mg2IrPd", "space_group": "P4/mmm", "property": "orbital make-up of the electronic states", "method": {"name": "r²SCAN, with Löwdin's projections of the states", "program": "our DFT code", "known_error": "In our tests on 61 crystals, our DFT code and VASP agreed within 0.05 eV on a centre and 1 point on a share nine times in ten, but another choice of orbitals often changes a share by 10 to 60% of itself, and typically moves a centre by 0.1 eV, or by 0.3 for an early metal's d and 0.7 for a metal's p."}, "notes": ["Our DFT code projects the states on free atoms' orbitals, made orthogonal by Löwdin's method, and our own script averages over energy, so counts and shares are approximate.", "A shell's centre is the mean energy of the middle 80% of its filled states, over all its element's atoms, and its marks are the means around their 10% and 90% points. Its count includes its share of the bonds, so a formally empty shell has one too.", "Energies are from the Fermi level, and states are counted down to −12 eV. A shell may have gaps between its marks, so its centre is a mean and needn't be a level. Weight in a distant band can pull a mark far out, and the centre too.", "Densities of states are of both spins, and are converged to about 5%, except beside narrow peaks and in dips. Those at the Fermi level are averaged over about 0.1 eV, so beside a steep edge they take in its tail.", "These states are calculated without spin–orbit coupling, which would split Ir 5d."], "caution": "Some of these results are doubtful; see the notes after them.", "structure": {"cell": {"a": 3.13, "c": 6.191}, "sites": [["Mg", "2g", 0, 0, 0.241], ["Ir", "1c", 0.5, 0.5, 0], ["Pd", "1d", 0.5, 0.5, 0.5]], "relaxed_in": "r²SCAN", "starting_structure": "a calculated one from the Alexandria database"}, "values": {"filled_shells": {"Ir 5d": {"electrons_per_atom": 8.6, "centre_eV": -1.96, "lower_mark_eV": -3.8, "upper_mark_eV": -0.6}, "Pd 4d": {"electrons_per_atom": 9.6, "centre_eV": -2.98, "lower_mark_eV": -4.2, "upper_mark_eV": -1.7}}, "states_at_the_fermi_level_per_eV_per_atom": 0.28, "mean_states_per_eV_per_atom_in_ranges_from_the_fermi_level": {"−1.5 to 0 eV": 0.84, "−0.3 to 0 eV": 0.37, "0 to 0.3 eV": 0.25, "0 to 1.5 eV": 0.24}, "shares_at_the_fermi_level_percent": {"Ir 5d": 37, "Pd 4d": 9, "the rest": 54}, "states_at_the_fermi_level_per_eV_per_atom_of_its_element": {"Ir 5d": 0.42, "Pd 4d": 0.097}}, "ground_state": {"method": "r²SCAN", "program": "our DFT code", "energy_above_hull_meV_per_atom": 17, "magnetic_order": "none"}, "notes_on_the_results": {"notes": ["Within 1.5 eV of the Fermi level the density of states, per eV and atom and averaged over about 0.1 eV, is highest (1.19) at −1.15 eV. Within 1.5 eV of the Fermi level it is lowest (0.20) at +0.80 eV.", "The rest of the states lies in shells that aren't named, such as most elements' outer s, or in no orbital, as between the atoms. At the Fermi level it is so large that the named shells are a poor description. Most metals' empty p shells aren't projected on, so their neighbours' counts and shares take in part of that weight.", "The remaining notes are on the crystal's structure and ground state.", "Spin–orbit coupling takes the ground state's density of states at the Fermi level from 0.28 to 0.36 per eV per atom."]}, "run_times": {"this_property": ["Our DFT code, r²SCAN single point with density of states (4 atoms, 726 k-points, 4,851-point k-mesh for the density of states): 20 s on 4 vCPUs (Intel Xeon)."]}}